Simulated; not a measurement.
{"formula": "Rb3CoRh2S6", "space_group": "C2/m", "property": "Bader charges", "method": {"name": "r²SCAN, with Bader's analysis of the density", "program": "our DFT code", "known_error": "In our tests on over 100 crystals, our DFT code's and VASP's mean charges of an element differed by 0.01 e in the median, and by about 0.3 e at most, in perchlorates, where our DFT code's match a calculation with all the electrons."}, "notes": ["A Bader charge is not an oxidation state: in a salt it's usually smaller, and in an alloy it also counts how the atoms share the space.", "Our own script averages the atoms' charges, and gives any maximum of the density on a bond between two like atoms of a non-metal or metalloid to those atoms.", "The remaining notes are on the crystal's structure and ground state.", "The gap in r²SCAN is typically 20 to 30% too narrow, by our tests."], "values": {"mean_charges_e": {"Rb": 0.78, "Co": 0.84, "Rh": 0.6, "S": -0.73}, "mean_basin_volumes_Å3": {"Rb": 24.3, "Co": 10.1, "Rh": 15.0, "S": 22.2}}, "structure": {"cell": {"a": 6.316, "b": 10.939, "c": 7.433, "beta": 106.45}, "sites": [["Rb", "2a", 0, 0, 0], ["Rb", "4g", 0, 0.3302, 0], ["Co", "2d", 0, 0.5, 0.5], ["Rh", "4h", 0, 0.1667, 0.5], ["S", "4i", 0.2285, 0, 0.6592], ["S", "8j", 0.2149, 0.3378, 0.658]], "relaxed_in": "r²SCAN", "starting_structure": "a calculated one from the Alexandria database"}, "ground_state": {"method": "r²SCAN", "program": "our DFT code", "energy_above_hull_meV_per_atom": 34, "magnetic_order": "none"}, "run_times": {"this_property": ["Our DFT code, r²SCAN single point with Bader charges (12 atoms, 180 k-points): 49 s on 4 vCPUs (Intel Xeon)."]}}